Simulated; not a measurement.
{"film": "amorphous InGaZnO₄", "guest": "Rh", "method": "Plane-wave PAW DFT in our DFT code, at Γ, in fixed periodic cells with one added atom of the guest. Many starts were proposed by a learned potential, and r²SCAN found every structure here, with a cutoff of 330 eV, coarse grids and a held total spin. Energies are single points at those structures, with a free spin and the program's search for lower electronic states, in r²SCAN, r²SCAN+rVV10 and PBEsol at 570 eV, and in HSE06 and DD-PBE0 at 510 eV. (The cutoffs are smooth, and the program's warnings quote their upper ends, 10% higher.) Another method may prefer another site, spin or path than r²SCAN's. DD-PBE0 is PBE0 with 1/ε∞ of exact exchange, here 0.25. A full shell with a wide gap was tested for a magnetic state only in r²SCAN. There is no spin–orbit coupling, and no thermal or zero-point term. A cell's highest filled and lowest empty Kohn–Sham levels are given where they lie at the guest, shifted for its images, which can put them outside the gap.", "cells": "The film is modelled by 6 periodic cells, with no surface, which were chosen from 8 for a low energy and a wide gap. First the learned potential PET-MAD-S 1.6 quenched them from the melt at a median rate of about 60 K/ps, with springs to keep hot anions from pairing. r²SCAN, in an earlier build of our DFT code, then aged each by keeping whichever of over 100 local disturbances lowered it, and r²SCAN+rVV10 relaxed it to zero stress. This record uses 3 of them.", "check_against_measurements": "We found no measured energy of solution or charge level to check these against. Ten ions' bonds in silica, two silicate glasses and As₂Se₃ were a mean of 3.7% from those in X-ray absorption, and mostly too long, which missed our mark of 3%. The measured ions have compensating charges nearby, which these lack, and six are in a glass of another composition.", "known_errors": "Cells scatter by a median 0.14 eV, and in 10 trials another seed's first search moved the stablest energy by a mean of 0.15 eV (each about 6% of a typical one), and at worst by 0.65 eV. In cells four times as large, 9 energies at charge +1 moved by a mean of 0.02 eV (about 1%), 16 at +2 by 0.10 eV (2%), and 10 at higher charges by 0.25 eV (5%), and at worst by 0.53 eV. About a tenth of charged sites have a potential that is centred away from the guest, and can be further off. VASP's r²SCAN, at the same structures, differed from 21 energies of solution by a mean of 0.04 eV (1.5%). A search twice as hard found a site over 0.1 eV lower for 16 of 81 charges, and ended that much higher for 3. Real films have rarer and deeper sites, and other defects, than a few small cells do, and their density may differ.", "film_alone": {"atoms_in_a_cell": {"Ga": 15, "In": 15, "O": 60, "Zn": 15}, "density_g_per_cm3": 6.12, "r²SCAN_permittivity_at_Γ_as_a_median_of_three_cells": {"static": 12.6, "optical": 3.97}, "gap_at_Γ_eV": {"r²SCAN": 1.51, "r²SCAN+rVV10": 1.47, "PBEsol": 0.96, "HSE06": 2.66, "DD-PBE0": 3.38}}, "definitions": "An energy of solution is that of moving one atom from its own crystal (fcc Rh, relaxed in each semilocal method on a dense mesh), or from the vacuum, to the lowest site found in a cell. Any electrons go to or from the middle of that method's gap. A real contact sets another Fermi level, and each eV higher adds the charge × 1 eV, so a negative energy needn't mean that the metal dissolves. A charge is the whole cell's, and needn't be the guest's oxidation state. Its images are corrected by Kumagai and Oba's scheme. Charges from −1 to +3 were tried. A learned potential relaxed over 100 starts in a cell, in its voids and its bonds, and at each charge r²SCAN relaxed the lowest few and some others. In cell 1 r²SCAN also started from low sites found there for Au, In and Sc. In cell 2 r²SCAN also started from low sites found there for Au, Tl, Ni and Rh. In cell 3 r²SCAN also started from low sites found there for Sc, Pt and Tl. The guest replaces no atom, so a slow reaction with the film could end lower. A charge has values only if r²SCAN leaves no loose electron, hole or spin in the film in at least half of the cells, though the film's own bonds may take up or give a pair of electrons. A level under 0 or over the gap lies in a band. Two of the film's atoms count as bonded up to 0.33 Å over their covalent radii's sum, unless both are Si, Ge, B or P and they share two or more N, O or C neighbours. A bond is listed as broken or made only if their distance also changes by over 0.5 Å, and a metal's contacts with metals, Si or Ge aren't listed.", "stablest_charge_at_mid-gap": {"r²SCAN": "+3", "r²SCAN+rVV10": "+3", "PBEsol": "+3", "HSE06": "+3", "DD-PBE0": "+3"}, "its_mean_energy_of_solution_eV": {"from_its_crystal": {"r²SCAN": -0.84, "r²SCAN+rVV10": -1.01, "PBEsol": -0.85}, "from_the_free_atom": {"r²SCAN": -6.24, "r²SCAN+rVV10": -6.8, "PBEsol": -7.53, "HSE06": -6.32, "DD-PBE0": -6.41}}, "references'_moments_μB": {"the_free_atom": 3.0}, "methods_agree_on": {"the_sign_from_its_crystal": true, "the_sign_from_the_free_atom": true}, "by_charge": {"+3": {"mean_from_its_crystal_eV": {"r²SCAN": -0.84, "r²SCAN+rVV10": -1.01, "PBEsol": -0.85}, "mean_from_the_free_atom_eV": {"r²SCAN": -6.24, "r²SCAN+rVV10": -6.8, "PBEsol": -7.53, "HSE06": -6.32, "DD-PBE0": -6.41}, "r²SCAN_lowest_sites": {"cell 1": {"from_its_crystal_eV": 0.11, "charge_correction_in_that_eV": 1.09, "film's_bonds_changed": {"broken": {"Ga–O": 1, "Zn–O": 1}, "made": {"Ga–O": 1}}, "neighbours_Å": "O 2.02, O 2.04, O 2.05, O 2.08, O 2.09, O 2.32", "guest's_Bader_charge_e": 1.31, "cell's_moment_μB": 0, "highest_filled_level": {"over_the_film's_valence_edge_eV": -0.45, "share_on_the_guest": 0.59}, "atoms_within_3.6_Å_of_the_guest_xyz": "O -1.05 1.72 0.20; O 1.08 0.55 -1.65; O 1.35 -1.53 -0.17; O 1.12 0.92 1.48; O -1.64 -0.61 -1.14; O -1.10 -1.24 1.61; Zn 2.02 -0.78 1.67; Ga -0.56 1.75 2.09; Ga -2.33 -1.71 0.22; Ga 0.18 -0.53 -2.87; Ga 0.36 -3.02 -0.89; In -2.96 1.23 -0.63; In 3.07 -0.94 -1.40; O 0.32 -2.37 -2.65; O -1.35 -3.30 -0.36"}, "cell 2": {"from_its_crystal_eV": -1.43, "charge_correction_in_that_eV": 0.82, "film's_bonds_changed": {"broken": {"Ga–O": 6, "In–O": 9, "Zn–O": 8}, "made": {"Ga–O": 6, "In–O": 13, "Zn–O": 8}}, "neighbours_Å": "O 2.04, O 2.05, O 2.06, O 2.09, O 2.10, O 2.18", "guest's_Bader_charge_e": 1.36, "cell's_moment_μB": 0, "highest_filled_level": {"over_the_film's_valence_edge_eV": -0.3, "share_on_the_guest": 0.61}, "atoms_within_3.6_Å_of_the_guest_xyz": "O 1.44 -1.17 -0.86; O -1.22 -0.96 -1.34; O -0.35 1.62 -1.21; O 1.33 1.10 1.17; O -1.85 0.66 0.75; O 0.20 -1.50 1.57; Ga -2.51 -0.95 0.01; Zn 0.17 -2.24 -2.04; Zn 1.78 -2.37 0.71; In 1.29 -0.16 2.91; Ga -1.93 2.52 -0.44; Zn -1.37 0.42 -2.86; Ga 2.90 1.61 0.29; O 2.36 1.96 -1.41; Zn 0.48 2.89 1.75; Ga -1.89 1.45 2.48; Ga 0.87 3.01 -1.49; O -2.38 -2.21 1.34"}, "cell 3": {"from_its_crystal_eV": -1.19, "charge_correction_in_that_eV": 0.75, "film's_bonds_changed": {"broken": {"Ga–O": 6, "In–O": 5, "Zn–O": 5}, "made": {"Ga–O": 2, "In–O": 4, "Zn–O": 6}}, "neighbours_Å": "O 2.02, O 2.04, O 2.04, O 2.06, O 2.10, O 2.27", "guest's_Bader_charge_e": 1.33, "cell's_moment_μB": 0, "highest_filled_level": {"over_the_film's_valence_edge_eV": -0.29, "share_on_the_guest": 0.62}, "atoms_within_3.6_Å_of_the_guest_xyz": "O -0.99 1.46 0.99; O -0.35 -1.37 1.48; O -1.58 -0.72 -1.08; O 1.52 0.62 1.24; O 0.19 1.41 -1.55; O 0.85 -1.77 -1.14; Zn -1.25 2.40 -0.66; In -0.91 -2.72 -0.17; Zn 0.64 2.36 1.75; In -0.74 -0.26 -2.99; In 1.39 -1.17 2.61; Ga 3.20 0.05 0.66; Zn -2.11 -1.19 2.41; O 2.89 -1.72 1.23"}}}}, "charges_with_no_value": {"−1": "In r²SCAN an electron lies in the film, away from the guest, in most or all of the cells.", "0": "In r²SCAN an electron lies in the film, away from the guest, in most or all of the cells.", "+1": "In r²SCAN an electron lies in the film, away from the guest, in most or all of the cells.", "+2": "In r²SCAN an electron lies in the film, away from the guest, in most or all of the cells."}, "run_times": ["the guest's starting places, by geometry alone, 3 runs: 7 s each on 4 vCPUs (AMD EPYC).", "relaxations with a learned potential, and not DFT, 30 runs (106 atoms): 3 to 19 s each on one shared H100.", "relaxations at each charge, in r²SCAN at the searches' cutoff, in our DFT code, 3 runs (106 atoms): 2,580 to 2,976 s each on 16 vCPUs (AMD EPYC, Intel Xeon).", "relaxations at each charge, in r²SCAN at the searches' cutoff, in our DFT code, 9 runs (106 atoms): 398 to 1,665 s each on 4 vCPUs (AMD EPYC, AMD EPYC 9755).", "single points in r²SCAN, then r²SCAN+rVV10, then PBEsol, with the search for lower states, in our DFT code, 9 runs (105 to 106 atoms): 70 to 450 s each on 8 vCPUs (AMD EPYC, AMD EPYC 9755, Intel Xeon).", "single points in HSE06, then DD-PBE0, with the search for lower states, in our DFT code, 3 runs (105 atoms): 19 to 26 s each on one H200.", "relaxations of the film with the guest taken out, in r²SCAN at the searches' cutoff, in our DFT code, 5 runs (105 atoms): 109 to 392 s each on 4 vCPUs (AMD EPYC, AMD EPYC 9755).", "single points in r²SCAN, with the search for lower states, in our DFT code, 5 runs (105 atoms): 85 to 198 s each on 8 vCPUs (AMD EPYC 9755, Intel Xeon).", "single points in HSE06, then DD-PBE0, with the search for lower states, in our DFT code, 6 runs (106 atoms): 26 to 47 s each on one H100.", "the free atom in r²SCAN, in our DFT code (1 atoms): 34 s on 8 vCPUs (AMD EPYC).", "the free atom in r²SCAN+rVV10, in our DFT code (1 atoms): 91 s on 8 vCPUs (Intel Xeon).", "the free atom in PBEsol, in our DFT code (1 atoms): 21 s on 8 vCPUs (AMD EPYC).", "the free atom in HSE06, in our DFT code (1 atoms): 59 s on 8 vCPUs (Intel Xeon).", "the free atom in DD-PBE0, in our DFT code (1 atoms): 63 s on 8 vCPUs (Intel Xeon).", "the guest's own crystal, relaxed in r²SCAN, in our DFT code (1 atoms): 12 s on 8 vCPUs (AMD EPYC).", "the guest's own crystal, relaxed in r²SCAN+rVV10, in our DFT code (1 atoms): 25 s on 8 vCPUs (Intel Xeon).", "the guest's own crystal, relaxed in PBEsol, in our DFT code (1 atoms): 13 s on 8 vCPUs (AMD EPYC)."]}